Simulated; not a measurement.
{"formula": "Li4NiGeO6", "space_group": "C2", "property": "Bader charges", "method": {"name": "r²SCAN+U (U = 2.4 eV on Ni), with Bader's analysis of the density", "program": "our DFT code", "known_error": "In our tests on over 100 crystals, our DFT code's and VASP's mean charges of an element differed by 0.01 e in the median, and by about 0.3 e at most, in perchlorates, where our DFT code's match a calculation with all the electrons."}, "notes": ["A Bader charge is not an oxidation state: in a salt it's usually smaller, and in an alloy it also counts how the atoms share the space.", "Our own script averages the atoms' charges, and gives any maximum of the density on a bond between two like atoms of a non-metal or metalloid to those atoms.", "The remaining notes are on the crystal's structure and ground state.", "In a compound of low-spin Fe, Co or Ni without moments, the gap in r²SCAN+U can be too wide as well as too narrow."], "values": {"mean_charges_e": {"Li": 0.9, "Ni": 1.52, "Ge": 2.5, "O": -1.27}, "mean_basin_volumes_Å3": {"Li": 2.8, "Ni": 6.6, "Ge": 6.0, "O": 12.3}}, "structure": {"cell": {"a": 4.889, "b": 8.469, "c": 4.992, "beta": 109.14}, "sites": [["Li", "2a", 0, 0, 0], ["Li", "2a", 0, 0.3229, 0], ["Li", "2a", 0, 0.644, 0], ["Li", "2b", 0, 0.1589, 0.5], ["Ni", "2b", 0, 0.4916, 0.5], ["Ge", "2b", 0, 0.8253, 0.5], ["O", "4c", 0.2152, 0.6577, 0.7251], ["O", "4c", 0.2444, 0.4794, 0.2782], ["O", "4c", 0.2479, 0.8394, 0.2779]], "relaxed_in": "r²SCAN+U (U = 2.4 eV on Ni)", "starting_structure": "a calculated one from the Open Quantum Materials Database"}, "ground_state": {"method": "r²SCAN+U", "program": "our DFT code", "energy_above_hull_meV_per_atom": 0, "magnetic_order": "none"}, "run_times": {"this_property": ["Our DFT code, r²SCAN+U single point with Bader charges (12 atoms, 448 k-points): 69 s on 4 vCPUs (Intel Xeon)."]}}